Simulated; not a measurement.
{"formula": "Mg3Al14O24", "space_group": "Cm", "property": "point defect", "of": {"defect": "Mg on Al's site", "site": ["Al", "4b", 0.004, 0.2481, 0.3804]}, "method": {"name": "HSE06 supercell at one k-point, with the atoms held where r²SCAN left them after a search in PBEsol, and corrected for its size", "program": "VASP 6.6.1, with our DFT code for the band gap and the permittivities, and pydefect 0.10.1 for the correction", "known_error": "This sort of defect wasn't checked systematically, but donors' levels deeper than 0.1 eV were 0.3 eV from measured ones on average, and anion vacancies' 0.5 eV; it binds localised holes less deeply than our study in r²SCAN, by up to 2 eV in the widest gaps."}, "notes": ["Only the nearest neighbours are listed, so longer bonds may be left out.", "The remaining notes are on the crystal's structure and ground state.", "The gap in r²SCAN is typically 20 to 30% too narrow, by our tests."], "caution": "Some of these results are doubtful; see the notes after them.", "structure": {"cell": {"a": 18.573, "b": 5.679, "c": 8.019, "beta": 114.62}, "sites": [["Mg", "2a", 0, 0, 0], ["Mg", "2a", 0.1724, 0, 0.4174], ["Mg", "2a", 0.5067, 0, 0.755], ["Al", "2a", 0.0913, 0, 0.7106], ["Al", "2a", 0.3333, 0, 0.3383], ["Al", "2a", 0.4166, 0, 0.0467], ["Al", "2a", 0.588, 0, 0.2076], ["Al", "2a", 0.668, 0, 0.672], ["Al", "2a", 0.752, 0, 0.3736], ["Al", "2a", 0.8396, 0, 0.0851], ["Al", "2a", 0.9195, 0, 0.5448], ["Al", "4b", 0.004, 0.2481, 0.3804], ["Al", "4b", 0.1732, 0.2453, 0.0374], ["Al", "4b", 0.3337, 0.242, 0.7231], ["O", "2a", 0.0773, 0, 0.462], ["O", "2a", 0.0963, 0, 0.953], ["O", "2a", 0.2467, 0, 0.1356], ["O", "2a", 0.2669, 0, 0.6333], ["O", "2a", 0.4134, 0, 0.8079], ["O", "2a", 0.4235, 0, 0.2989], ["O", "2a", 0.5816, 0, 0.4526], ["O", "2a", 0.5979, 0, 0.9872], ["O", "2a", 0.7517, 0, 0.1263], ["O", "2a", 0.7557, 0, 0.6238], ["O", "2a", 0.9064, 0, 0.7604], ["O", "2a", 0.9242, 0, 0.3048], ["O", "4b", 0.0005, 0.2216, 0.608], ["O", "4b", 0.0052, 0.2798, 0.151], ["O", "4b", 0.1614, 0.2519, 0.7937], ["O", "4b", 0.1711, 0.2807, 0.279], ["O", "4b", 0.3358, 0.2706, 0.4615], ["O", "4b", 0.3471, 0.2528, 0.9654]], "relaxed_in": "r²SCAN", "starting_structure": "a calculated one from the Materials Project"}, "values": {"host_band_gap_eV": 6.43, "stable_charges": [0, -1], "further_charges_may_be_stable": true, "transition_levels": [{"charges": "0/-1", "above_valence_band_eV": 0.81, "below_conduction_band_eV": 5.62}]}, "ground_state": {"method": "r²SCAN", "program": "our DFT code", "energy_above_hull_meV_per_atom": 21, "magnetic_order": "none"}, "notes_on_the_results": {"notes": ["Charges from +1 to −1 were calculated, in a supercell of 82 atoms whose images lie 9.7 Å apart. There, at one mean-value k-point, away from Γ, VASP relaxed ten defect structures with PBEsol, and then, with r²SCAN, the best at each charge that the defect held. A relaxation stops, often at its first step in the second functional, once it is predicted to gain under 4 meV more in the first or 8 meV in the second, and that gain is counted. One that runs out of steps may have up to 50 meV left. The size correction (after Kumagai and Oba) uses a static permittivity of 8.1 to 8.6 by axis. Of three sites it is on the one that is lowest at a charge of −1, by 0.32 and 0.40 eV in PBEsol. Its other charges were started only there, and on another site its levels may differ. Of the eleven sites that Al has, only three were calculated.", "VASP then ran HSE06 on two of the defect's structures and on the perfect cell, with the atoms held. Those are the states that were stable in r²SCAN or might become so, and the hybrid hasn't tested any other charge. The valence-band top is the perfect cell's highest level, moved by r²SCAN's step from its k-point to the true top, and the gap of 6.4 eV is HSE06's by our DFT code.", "As the Fermi level rises through the gap, the defect's charge goes from 0 to −1. (0/−1) lies 0.81 eV above the valence-band top and 5.62 eV below the conduction-band bottom. No positive state was found to be stable in the gap (but no starting structure put a second hole into the first one's distortion).", "Counting from the valence-band top, the study from r²SCAN's energies, in the same gap, has (0/−1) at 1.75 eV. That study's energy at a charge of 0 isn't plain r²SCAN's, whose self-interaction tends to spread a carrier. The trapped hole's energy is taken from its orbital, as calculated in the same structure without that carrier.", "At a charge of −1, it has 6 O at 1.98 to 2.07 Å, where Al had 6 O at 1.86 to 1.97 Å. At a charge of 0, with one unpaired electron and 78% of the atoms' spin on one O, it has 6 O at 1.99 to 2.08 Å, where Al had 6 O at 1.86 to 1.97 Å.", "With self-interaction taken out, the study in r²SCAN traps a hole 1.75 eV from the valence-band top, at a charge of 0. Methods can differ by half an eV or more on such a carrier, even on one structure.", "HSE06 often makes so wide a gap too narrow, by a few tenths of an eV or, in the widest, by over 2 eV, so levels may lie further from one edge or both than is given, and one just inside the true gap may be missed."]}, "run_times": {"this_property": ["Our DFT code, r²SCAN single point (41 atoms, 24 k-points): 41 s on 4 vCPUs (Intel Xeon).", "Our DFT code, HSE06 single point (41 atoms, 16 k-points): 83 s on 16 vCPUs (AMD EPYC).", "Our DFT code, r²SCAN single point with band energies (41 atoms, 48 k-points, bands at 4 k-points): 14 s on 16 vCPUs (AMD EPYC).", "Our DFT code, r²SCAN DFPT Γ-point phonons, permittivity and Born charges with their ground state (41 atoms, 24 k-points, further k-points of its own for the field's response): 1.9 min on 16 vCPUs (AMD EPYC).", "pydefect, finite-size charge corrections, 15 runs: 1 to 2 s each on 4 vCPUs (AMD EPYC), summing to 28 s.", "Its runs, timed or not, include those on the perfect crystal, and the semilocal search for the defect's structures."]}}